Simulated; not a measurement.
{"formula": "HfTa2Ru", "space_group": "Immm", "property": "Bader charges", "method": {"name": "r²SCAN, with Bader's analysis of the density", "program": "our DFT code", "known_error": "In our tests on over 100 crystals, our DFT code's and VASP's mean charges of an element differed by 0.01 e in the median, and by about 0.3 e at most, in perchlorates, where our DFT code's match a calculation with all the electrons."}, "notes": ["A Bader charge is not an oxidation state: in a salt it's usually smaller, and in an alloy it also counts how the atoms share the space.", "Our own script averages the atoms' charges, and gives any maximum of the density on a bond between two like atoms of a non-metal or metalloid to those atoms.", "Electrons between the atoms, as in an electride, count as an atom's unless the density has a maximum there.", "The values leave out spin–orbit coupling."], "values": {"mean_charges_e": {"Hf": 1.34, "Ta": 0.15, "Ru": -1.64}, "mean_basin_volumes_Å3": {"Hf": 13.8, "Ta": 17.5, "Ru": 21.2}}, "structure": {"cell": {"a": 3.235, "b": 4.509, "c": 9.599}, "sites": [["Hf", "2a", 0, 0, 0], ["Ta", "4j", 0.5, 0, 0.2619], ["Ru", "2c", 0.5, 0.5, 0]], "relaxed_in": "r²SCAN", "starting_structure": "a calculated one from the Alexandria database"}, "ground_state": {"method": "r²SCAN", "program": "our DFT code", "energy_above_hull_meV_per_atom": 74, "magnetic_order": "none"}, "run_times": {"this_property": ["Our DFT code, r²SCAN single point with Bader charges (4 atoms, 3,000 k-points): 60 s on 4 vCPUs (Intel Xeon)."]}}